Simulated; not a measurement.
{"material": "amorphous SiO₂/largely crystalline HfO₂ with an oxide layer of P", "family": "dipole layers between amorphous silica and largely crystalline hafnia", "design": {"dopant": "P", "codopant": null, "share": 50}, "added_cations_1e14_per_cm2": {"P": 7.26}, "method": "Learned potentials made this structure. NEP89 quenched the two films, and PET-MAD relaxed them, and then, with every mass set to 25 u, melted the middle of the stack at 5000 K, held it at 3200 K for 4.5 ps, cooled it to 1400 K in 9 ps and then to 100 K, and relaxed it. r²SCAN at 500 eV (PAW, Γ point, dipole correction) then relaxed it for up to 12 steps, towards 0.12 eV/Å. Atoms tagged 0 stayed where the potentials put them, and those tagged 2 moved as one body. The undoped stacks' and crystalline oxides' values were calculated beforehand in the DFT code, with the same PAW files. A threshold shift is the vacuum step of a blank, which is the same stack with a layer of HfO₂, less this stack's. In trials with P alone, no chain of bonds joined the silica to the hafnia in 3 of 16 cells. The shift of such a cell is that of two separate faces with the oxide between them, and not of a bonded gate stack.", "check_against_measurements": "This method missed its check: for six elements, differences between mean shifts were 0.32 V off, where 0.25 was allowed and predicting no change gives 0.44. That supports a large change's direction, and not its size. The other quantities are unchecked. No measured shift was compared for P.", "limits": "There is no silicon channel, gate metal or fixed charge, and the layer was put at the interface by hand. The potentials have no explicit long-range electrostatics. PET-MAD's energies favour large dipoles more than r²SCAN's do, so it probably exaggerates differences between layers. The slab's free faces can set its gap. The melt's height is fixed by an assumed volume for each oxide, which the added thickness mostly repeats.", "note": "This is one small glass. Its step scatters from glass to glass by 0.6 to 1.2 V, depending on the layer, so only the mean of many is a prediction. A state's shares are as the DFT code divides it among the atoms, and another division would give other shares.", "zero_of_the_shifts": "The blank only adds HfO₂ to HfO₂, which should shift nothing, yet its vacuum step lies 0.26 ± 0.05 V from that of the stack with no layer, for an unknown cause. So the zero of these shifts is unsure by about that much, and those from the blank were mostly more negative than the measured ones.", "threshold_shift_of_all_cells_V": {"mean": -0.386, "standard_error": 0.126, "cells": 123, "mean_from_the_stack_with_no_layer": -0.117}, "r2SCAN": {"vacuum_step_hafnia_less_silica_eV": 0.08, "slab_gap_eV": 3.79, "highest_filled_state_shares": {"O": 0.96, "Si": 0.0, "Hf": 0.04, "P": 0.0}, "lowest_empty_state_shares": {"O": 0.36, "Si": 0.0, "Hf": 0.63, "P": 0.01}, "threshold_shift_V": -1.107, "largest_force_left_eV_per_angstrom": 1.606, "dopants": {"P": {"effective_coordination_number": 3.87, "oxygen_bond_angstrom": 1.541, "share_of_its_oxygens_on_Si": 0.18, "share_of_its_oxygens_on_Hf": 0.64}}, "Si_O_Si_bridges": 46, "oxygens_on_one_Si": 5, "O_O_bonds": 0}, "structure_from_the_learned_potentials": {"cell_angstrom": [10.5, 10.5, 30.0], "elements": "O Si O Si O O O O O O Si O Si O O O O Si O Si O O O Si O O Si O O O O Si Si Si O O Si O Si O O O O O O O Si Si Si O Si O Si Si O Si O O O O Si O Si Si O O O O O O Si O O Hf O O O O O O O Hf O O Hf O O Hf Hf Hf Hf O O O O O Hf O O O O O Hf O Hf Hf Hf O Hf O Hf Hf O O O Hf O Hf Hf O O O O Hf O O O O O O Hf O O Hf O O Hf O O Hf Hf O O O O P P O O P O O O O O O P O O O O O P P O O P P O O O O", "tags": "1000110001011011010110111001100111110001110011100010011110000100000001001121121222111222111222112121122121211221121121122122122221122211211222111111111111111111111111111111", "positions_angstrom": [[0.938, 1.486, 10.645], [8.499, 0.38, 6.277], [6.005, 5.307, 7.869], [9.253, 5.872, 6.812], [7.748, 1.991, 11.732], [6.967, 3.743, 9.805], [2.183, 1.842, 8.058], [8.112, 10.235, 7.72], [0.698, 2.908, 6.138], [6.204, 9.031, 9.232], [9.8, 2.844, 6.985], [9.449, 5.618, 10.544], [1.008, 2.257, 9.097], [5.594, 0.103, 7.251], [2.894, 3.355, 11.727], [9.196, 0.126, 10.468], [1.512, 9.627, 7.726], [6.654, 8.526, 10.71], [10.091, 1.973, 8.321], [9.339, 7.006, 9.727], [4.402, 4.104, 9.657], [7.318, 10.379, 5.265], [6.823, 1.007, 9.57], [4.225, 4.104, 11.28], [7.014, 9.85, 11.613], [7.854, 5.862, 5.98], [1.434, 7.113, 5.963], [1.314, 9.233, 16.547], [2.766, 8.476, 9.671], [1.994, 0.681, 5.697], [9.397, 4.352, 7.351], [1.664, 8.248, 10.835], [0.028, 0.255, 11.33], [1.319, 3.111, 11.524], [9.79, 5.85, 13.379], [5.425, 7.81, 11.474], [5.011, 2.874, 6.062], [5.503, 6.865, 5.762], [4.252, 7.87, 5.77], [8.055, 7.728, 10.442], [2.683, 7.691, 11.952], [1.074, 9.59, 11.509], [9.069, 6.907, 8.076], [4.816, 9.271, 5.054], [0.314, 7.65, 10.123], [4.263, 5.589, 11.861], [7.011, 3.404, 11.409], [2.5, 8.381, 8.118], [2.096, 2.129, 6.453], [8.59, 2.023, 6.255], [4.168, 7.121, 12.26], [5.71, 4.23, 5.481], [5.738, 3.947, 8.746], [9.386, 4.976, 12.023], [7.856, 4.509, 12.23], [7.685, 0.631, 10.894], [1.262, 3.633, 9.872], [1.685, 7.072, 7.582], [0.053, 6.23, 5.844], [9.991, 10.393, 5.971], [1.025, 9.971, 6.196], [5.49, 3.319, 11.929], [6.66, 10.376, 8.433], [6.28, 5.552, 6.268], [3.852, 8.416, 7.237], [5.303, 1.534, 5.18], [3.381, 3.003, 6.028], [5.571, 2.79, 7.607], [1.128, 8.597, 5.368], [1.777, 5.638, 13.22], [5.718, 0.02, 5.628], [2.946, 6.941, 5.277], [1.155, 5.577, 21.274], [9.933, 10.498, 20.189], [6.423, 9.209, 23.126], [9.427, 8.562, 16.125], [8.506, 4.227, 15.923], [6.42, 3.962, 23.128], [7.631, 1.859, 15.748], [8.173, 3.636, 24.938], [8.172, 8.888, 24.939], [4.67, 5.077, 23.421], [0.189, 8.119, 19.875], [1.127, 0.081, 18.777], [1.188, 1.139, 17.016], [9.921, 9.211, 23.123], [1.179, 1.194, 24.886], [8.171, 10.325, 23.413], [3.884, 2.501, 17.708], [3.04, 0.138, 20.418], [2.001, 5.23, 17.167], [9.924, 1.236, 22.932], [4.673, 1.194, 24.885], [2.919, 3.964, 23.128], [8.09, 4.916, 21.31], [0.686, 7.04, 17.173], [4.673, 10.324, 23.414], [3.553, 9.622, 18.609], [1.17, 3.634, 24.946], [10.394, 3.735, 11.968], [9.696, 4.848, 19.34], [6.422, 6.487, 22.936], [2.921, 7.74, 24.518], [8.075, 7.461, 20.786], [2.921, 2.487, 24.513], [5.751, 5.44, 17.618], [9.922, 2.49, 24.514], [3.473, 1.807, 19.468], [1.726, 8.417, 18.665], [1.167, 8.887, 24.94], [1.172, 5.075, 23.42], [9.793, 6.404, 20.599], [3.94, 4.653, 17.776], [2.924, 1.24, 22.926], [9.605, 1.865, 19.974], [2.875, 6.467, 20.848], [4.667, 3.634, 24.942], [6.601, 6.23, 20.701], [5.378, 9.113, 17.911], [9.925, 3.959, 23.127], [8.164, 1.197, 24.883], [2.775, 8.407, 20.518], [1.178, 6.447, 24.89], [1.17, 10.327, 23.413], [2.351, 6.422, 18.818], [2.926, 6.49, 22.934], [2.92, 9.215, 23.131], [9.921, 6.486, 22.936], [8.173, 6.446, 24.891], [5.543, 7.185, 18.685], [8.381, 3.432, 19.785], [6.42, 1.237, 22.927], [4.673, 8.884, 24.939], [6.422, 7.738, 24.518], [6.775, 4.804, 19.173], [8.454, 7.251, 18.079], [9.922, 7.742, 24.515], [1.879, 3.207, 17.439], [4.654, 5.625, 21.177], [6.42, 2.489, 24.511], [8.174, 5.076, 23.418], [4.672, 6.444, 24.895], [6.372, 10.078, 19.342], [3.054, 1.176, 16.554], [0.696, 0.736, 15.007], [4.386, 7.108, 15.398], [8.956, 2.847, 15.783], [9.983, 0.641, 12.821], [4.438, 8.432, 16.147], [6.715, 2.113, 17.032], [5.628, 6.269, 15.745], [9.574, 2.548, 14.311], [0.706, 5.093, 15.453], [3.123, 6.332, 15.814], [1.342, 2.213, 13.09], [9.956, 2.235, 16.74], [0.684, 5.893, 14.155], [0.647, 7.502, 14.667], [7.718, 2.435, 18.092], [7.878, 10.418, 21.196], [5.033, 0.069, 21.228], [5.79, 3.352, 16.823], [0.211, 1.549, 13.856], [0.4, 8.09, 16.09], [5.671, 1.028, 17.258], [1.182, 0.018, 21.264], [6.501, 0.469, 20.604], [8.479, 8.622, 17.52], [6.629, 1.946, 20.349], [4.386, 7.374, 13.869], [9.112, 9.743, 18.357], [7.166, 9.08, 16.89]]}, "structure_after_r2SCAN": {"cell_angstrom": [10.5, 10.5, 30.0], "elements": "O Si O Si O O O O O O Si O Si O O O O Si O Si O O O Si O O Si O O O O Si Si Si O O Si O Si O O O O O O O Si Si Si O Si O Si Si O Si O O O O Si O Si Si O O O O O O Si O O Hf O O O O O O O Hf O O Hf O O Hf Hf Hf Hf O O O O O Hf O O O O O Hf O Hf Hf Hf O Hf O Hf Hf O O O Hf O Hf Hf O O O O Hf O O O O O O Hf O O Hf O O Hf O O Hf Hf O O O O P P O O P O O O O O O P O O O O O P P O O P P O O O O", "tags": "1000110001011011010110111001100111110001110011100010011110000100000001001121121222111222111222112121122121211221121121122122122221122211211222111111111111111111111111111111", "positions_angstrom": [[0.957, 1.275, 10.49], [8.499, 0.38, 6.277], [6.005, 5.307, 7.869], [9.253, 5.872, 6.812], [7.644, 1.836, 11.796], [6.931, 3.627, 9.797], [2.183, 1.842, 8.058], [8.112, 10.235, 7.72], [0.698, 2.908, 6.138], [6.235, 8.975, 9.148], [9.8, 2.844, 6.985], [9.291, 5.489, 10.482], [1.005, 2.219, 9.146], [5.594, 0.103, 7.251], [2.827, 3.17, 11.55], [9.129, -0.01, 10.474], [1.512, 9.627, 7.726], [6.617, 8.42, 10.62], [10.091, 1.973, 8.321], [9.304, 6.911, 9.727], [4.378, 4.095, 9.6], [7.318, 10.379, 5.265], [6.786, 0.943, 9.614], [4.148, 3.931, 11.2], [6.912, 9.708, 11.59], [7.854, 5.862, 5.98], [1.434, 7.113, 5.963], [1.318, 8.816, 15.937], [2.716, 8.436, 9.679], [1.994, 0.681, 5.697], [9.397, 4.352, 7.351], [1.625, 8.118, 10.836], [0.037, 0.167, 11.225], [1.232, 3.384, 11.596], [9.646, 5.488, 13.291], [5.356, 7.619, 11.227], [5.011, 2.874, 6.062], [5.503, 6.865, 5.762], [4.252, 7.87, 5.77], [8.04, 7.657, 10.428], [2.639, 7.439, 11.898], [0.996, 9.426, 11.526], [9.069, 6.907, 8.076], [4.816, 9.271, 5.054], [0.302, 7.458, 10.141], [4.217, 5.387, 11.857], [6.882, 3.207, 11.384], [2.5, 8.381, 8.118], [2.096, 2.129, 6.453], [8.59, 2.023, 6.255], [4.18, 6.944, 12.124], [5.71, 4.23, 5.481], [5.738, 3.947, 8.746], [9.161, 4.722, 11.886], [7.625, 4.387, 12.19], [7.639, 0.494, 10.932], [1.159, 3.636, 9.897], [1.685, 7.072, 7.582], [0.053, 6.23, 5.844], [9.991, 10.393, 5.971], [1.025, 9.971, 6.196], [5.356, 3.056, 11.83], [6.66, 10.376, 8.433], [6.28, 5.552, 6.268], [3.852, 8.416, 7.237], [5.303, 1.534, 5.18], [3.381, 3.003, 6.028], [5.571, 2.79, 7.607], [1.128, 8.597, 5.368], [1.433, 4.984, 12.569], [5.718, 0.02, 5.628], [2.946, 6.941, 5.277], [1.396, 4.666, 20.876], [10.102, 9.596, 19.815], [6.634, 8.275, 22.74], [9.534, 7.669, 15.661], [8.157, 3.723, 15.988], [6.631, 3.028, 22.741], [7.756, 1.285, 15.463], [8.384, 2.702, 24.552], [8.384, 7.953, 24.553], [4.882, 4.142, 23.035], [0.433, 7.244, 19.568], [1.099, -0.697, 18.322], [1.226, 0.717, 16.839], [10.132, 8.276, 22.736], [1.39, 0.26, 24.5], [8.382, 9.391, 23.027], [3.988, 1.957, 17.462], [3.281, -0.502, 20.185], [2.39, 4.678, 16.748], [10.136, 0.301, 22.546], [4.884, 0.26, 24.499], [3.13, 3.029, 22.742], [8.293, 4.034, 20.937], [1.047, 6.533, 16.735], [4.884, 9.39, 23.028], [3.73, 8.995, 18.412], [1.381, 2.7, 24.56], [10.064, 3.415, 11.726], [9.857, 4.019, 18.974], [6.633, 5.552, 22.55], [3.132, 6.806, 24.131], [8.297, 6.557, 20.277], [3.132, 1.553, 24.127], [6.396, 4.786, 17.083], [10.133, 1.555, 24.128], [3.596, 1.18, 19.215], [1.962, 7.738, 18.42], [1.378, 7.953, 24.554], [1.383, 4.14, 23.034], [10.016, 5.504, 20.294], [4.289, 4.127, 17.182], [3.135, 0.306, 22.539], [9.746, 0.963, 19.551], [3.087, 5.614, 20.471], [4.878, 2.7, 24.555], [6.771, 5.366, 20.29], [5.566, 8.409, 17.697], [10.136, 3.025, 22.741], [8.376, 0.263, 24.497], [3.009, 7.566, 20.194], [1.389, 5.512, 24.503], [1.382, 9.392, 23.026], [2.581, 5.715, 18.434], [3.137, 5.556, 22.547], [3.131, 8.28, 22.745], [10.132, 5.552, 22.55], [8.385, 5.512, 24.505], [5.877, 6.428, 18.376], [8.548, 2.586, 19.415], [6.631, 0.302, 22.541], [4.884, 7.949, 24.553], [6.634, 6.804, 24.132], [6.957, 3.951, 18.796], [8.271, 6.152, 17.23], [10.133, 6.808, 24.129], [2.048, 2.717, 17.208], [4.843, 4.733, 20.786], [6.631, 1.554, 24.125], [8.385, 4.142, 23.032], [4.883, 5.509, 24.509], [6.58, 9.489, 19.019], [3.085, 0.597, 16.411], [0.747, 0.698, 14.835], [4.539, 6.582, 15.098], [8.865, 2.444, 15.723], [10.014, 0.641, 12.705], [4.405, 7.721, 16.095], [6.766, 1.236, 16.742], [5.808, 5.769, 15.328], [9.525, 2.472, 14.264], [0.863, 4.526, 15.006], [3.297, 5.68, 15.175], [1.269, 2.354, 13.05], [9.943, 1.985, 16.664], [0.63, 5.381, 13.806], [0.918, 6.918, 14.219], [7.737, 1.406, 17.861], [8.09, 9.569, 20.848], [5.234, -0.719, 20.896], [5.894, 2.514, 16.615], [0.198, 1.543, 13.743], [0.593, 7.545, 15.667], [5.771, 0.11, 16.766], [1.369, -0.838, 20.845], [6.727, -0.24, 20.373], [8.512, 7.619, 16.995], [6.886, 1.247, 20.202], [4.585, 7.235, 13.676], [9.203, 8.482, 18.038], [7.25, 8.305, 16.476]]}, "run_times": ["melt and quench of 2 cells with the learned potential PET-MAD, 64 runs (172 atoms): 2,562 to 6,478 s each on 4 vCPUs (AMD EPYC, Intel Xeon).", "r²SCAN relaxation, 127 runs (172 atoms): 106 to 929 s each on 16 vCPUs (AMD EPYC, Intel Xeon).", "HSE06 single point, 4 runs (172 atoms): 365 to 768 s each on 16 vCPUs (AMD EPYC, Intel Xeon)."]}